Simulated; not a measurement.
{"material": "amorphous InTaO₄ on GaN", "family": "amorphous insulators on GaN and silicon carbide", "design": {"channel": "GaN", "host": "In", "guest": "Ta", "share": 0.5, "nitrogen": 0}, "what": "one periodic stack of amorphous InTaO₄ and GaN(0001), with two interfaces", "formula": "Ga120In18Ta18H18N120O81", "method": "Quenched from the melt with the learned potential PET-MAD, and partly relaxed in r²SCAN with the channel's inner planes held. The barriers use this stack's line-up, HSE06 edges for the channel, and dielectric-dependent PBE0 edges for the vibrating glass. The channel is two mirrored halves, whose backs are capped with hydrogen and face each other across a gap.", "check_against_measurements": {"summary": "Barriers for holes were compared with 18 photoemission values from three groups, mostly of simple oxides on GaN. A change of insulator within one group's values was 0.63 eV off, against 1.03 eV for predicting no change, but among the metal oxides alone it was hardly better than predicting no change. Barriers for electrons failed the same check (1.6 eV off, no better than no change), and oxynitrides, the interface's own dipole and the other properties are unchecked.", "properties": {"barrier for holes": {"bar": "missed, with an error in a change of 0.63 eV, where 0.5 was allowed and predicting no change gives 1.03", "least_change_taken_as_resolved": "0.65 eV"}}, "failed": {"barrier for electrons": "an error in a change of 1.63 eV, against a bar of 0.50 and 1.60 for predicting no change"}}, "known_limit": "Against 12 measured cases on GaN and SiC, ten of this method's conduction edges were within about 0.8 eV, as often high as low. MgO's was about 3 eV too low, and that of an oxide of Al and Ti 1.5 eV too high. So a change in the barrier for electrons between insulators was no better than predicting none.", "caveats": ["By our own rule, a cell is partly crystallised if its cations' strongest Bragg peak is over half a perfect crystal's. Glassy ones have 0.15 to 0.4 of it, and some lie between.", "The hybrid's gaps of these glasses can miss those of real films by about 2 eV either way. Silica's is 9.9 eV against a measured 8.9 (Afanas'ev and Stesmans, 2000), and MgO's barriers on GaN are 2.3 eV for holes and 0.1 for electrons, against a measured 1.2 and 2.8 (Supardan and colleagues, 2019)."], "against_photoemission": "This very pair wasn't compared. In the check's Ta₂O₅ on GaN, the insulator's conduction edge over the channel's valence edge is 0.78 eV above one group's measured value, and the barrier for holes is 0.44 eV above one group's measured value. This design may miss by another amount.", "quench_ps": 13.8, "partly_crystallised": false, "strongest_bragg_peak_of_the_cations": 0.342, "barriers_ev": {"electrons": 0.746, "holes": 0.813}, "r2scan_gap_at_one_k_point_ev": 2.305, "largest_force_left_ev_angstrom": 0.076, "structure_from_learned_potential": {"lattice_angstrom": [[9.567, 5.524, 0.0], [-9.567, 5.524, 0.0], [0.0, 0.0, 46.215]], "sites_fractional": [["Ga", 0.0059, 0.5025, 0.6054], ["Ga", 0.1707, 0.8335, 0.6104], ["Ga", 0.9948, 0.9918, 0.6079], ["Ga", 0.1659, 0.3289, 0.6056], ["Ga", 0.3368, 0.6642, 0.6071], ["Ga", 0.3345, 0.1669, 0.6064], ["Ga", 0.5007, 0.5006, 0.6066], ["Ga", 0.6664, 0.8342, 0.6067], ["Ga", 0.5023, 0.9999, 0.6077], ["Ga", 0.6685, 0.3326, 0.605], ["Ga", 0.8329, 0.6653, 0.6054], ["Ga", 0.8384, 0.1707, 0.6085], ["N", 0.1723, 0.6696, 0.5933], ["N", 0.3355, 0.0009, 0.5939], ["N", 0.1634, 0.1595, 0.5935], ["N", 0.3328, 0.496, 0.5929], ["N", 0.5016, 0.8336, 0.5929], ["N", 0.5011, 0.3337, 0.5926], ["N", 0.6664, 0.6668, 0.5927], ["N", 0.8344, 0.0018, 0.5938], ["N", 0.6694, 0.1658, 0.5933], ["N", 0.8362, 0.5, 0.5929], ["N", 0.0028, 0.8309, 0.5937], ["N", 0.0023, 0.3343, 0.5923], ["Ga", 0.168, 0.6681, 0.5513], ["Ga", 0.3334, 0.9995, 0.5516], ["Ga", 0.166, 0.1652, 0.5511], ["Ga", 0.3332, 0.4998, 0.5509], ["Ga", 0.5003, 0.8336, 0.551], ["Ga", 0.4998, 0.3333, 0.5506], ["Ga", 0.6664, 0.6668, 0.5507], ["Ga", 0.8338, 0.0007, 0.5514], ["Ga", 0.667, 0.1658, 0.5512], ["Ga", 0.8339, 0.5001, 0.5506], ["Ga", 0.0016, 0.8336, 0.5514], ["Ga", 0.9998, 0.333, 0.5507], ["N", 0.0, 0.5, 0.5371], ["N", 0.1667, 0.8333, 0.5371], ["N", 0.0, 0.0, 0.5371], ["N", 0.1667, 0.3333, 0.5371], ["N", 0.3333, 0.6667, 0.5371], ["N", 0.3333, 0.1667, 0.5371], ["N", 0.5, 0.5, 0.5371], ["N", 0.6667, 0.8333, 0.5371], ["N", 0.5, 0.0, 0.5371], ["N", 0.6667, 0.3333, 0.5371], ["N", 0.8333, 0.6667, 0.5371], ["N", 0.8333, 0.1667, 0.5371], ["Ga", 0.0, 0.5, 0.4947], ["Ga", 0.1667, 0.8333, 0.4947], ["Ga", 0.0, 0.0, 0.4947], ["Ga", 0.1667, 0.3333, 0.4947], ["Ga", 0.3333, 0.6667, 0.4947], ["Ga", 0.3333, 0.1667, 0.4947], ["Ga", 0.5, 0.5, 0.4947], ["Ga", 0.6667, 0.8333, 0.4947], ["Ga", 0.5, 0.0, 0.4947], ["Ga", 0.6667, 0.3333, 0.4947], ["Ga", 0.8333, 0.6667, 0.4947], ["Ga", 0.8333, 0.1667, 0.4947], ["N", 0.1667, 0.6667, 0.4809], ["N", 0.3333, 1.0, 0.4809], ["N", 0.1667, 0.1667, 0.4809], ["N", 0.3333, 0.5, 0.4809], ["N", 0.5, 0.8333, 0.4809], ["N", 0.5, 0.3333, 0.4809], ["N", 0.6667, 0.6667, 0.4809], ["N", 0.8333, 1.0, 0.4809], ["N", 0.6667, 0.1667, 0.4809], ["N", 0.8333, 0.5, 0.4809], ["N", 0.0, 0.8333, 0.4809], ["N", 1.0, 0.3333, 0.4809], ["Ga", 0.1667, 0.6667, 0.4385], ["Ga", 0.3333, 1.0, 0.4385], ["Ga", 0.1667, 0.1667, 0.4385], ["Ga", 0.3333, 0.5, 0.4385], ["Ga", 0.5, 0.8333, 0.4385], ["Ga", 0.5, 0.3333, 0.4385], ["Ga", 0.6667, 0.6667, 0.4385], ["Ga", 0.8333, 1.0, 0.4385], ["Ga", 0.6667, 0.1667, 0.4385], ["Ga", 0.8333, 0.5, 0.4385], ["Ga", 0.0, 0.8333, 0.4385], ["Ga", 1.0, 0.3333, 0.4385], ["N", 0.0, 0.5, 0.4247], ["N", 0.1667, 0.8333, 0.4247], ["N", 0.0, 0.0, 0.4247], ["N", 0.1667, 0.3333, 0.4247], ["N", 0.3333, 0.6667, 0.4247], ["N", 0.3333, 0.1667, 0.4247], ["N", 0.5, 0.5, 0.4247], ["N", 0.6667, 0.8333, 0.4247], ["N", 0.5, 0.0, 0.4247], ["N", 0.6667, 0.3333, 0.4247], ["N", 0.8333, 0.6667, 0.4247], ["N", 0.8333, 0.1667, 0.4247], ["Ga", 0.0, 0.5, 0.3823], ["Ga", 0.1667, 0.8333, 0.3823], ["Ga", 0.0, 0.0, 0.3823], ["Ga", 0.1667, 0.3333, 0.3823], ["Ga", 0.3333, 0.6667, 0.3823], ["Ga", 0.3333, 0.1667, 0.3823], ["Ga", 0.5, 0.5, 0.3823], ["Ga", 0.6667, 0.8333, 0.3823], ["Ga", 0.5, 0.0, 0.3823], ["Ga", 0.6667, 0.3333, 0.3823], ["Ga", 0.8333, 0.6667, 0.3823], ["Ga", 0.8333, 0.1667, 0.3823], ["N", 0.1667, 0.6667, 0.3685], ["N", 0.3333, 1.0, 0.3685], ["N", 0.1667, 0.1667, 0.3685], ["N", 0.3333, 0.5, 0.3685], ["N", 0.5, 0.8333, 0.3685], ["N", 0.5, 0.3333, 0.3685], ["N", 0.6667, 0.6667, 0.3685], ["N", 0.8333, 1.0, 0.3685], ["N", 0.6667, 0.1667, 0.3685], ["N", 0.8333, 0.5, 0.3685], ["N", 0.0, 0.8333, 0.3685], ["N", 1.0, 0.3333, 0.3685], ["H", 0.3333, 1.0, 0.3464], ["H", 0.1667, 0.1667, 0.3464], ["H", 0.3333, 0.5, 0.3464], ["H", 0.5, 0.8333, 0.3464], ["H", 0.6667, 0.6667, 0.3464], ["H", 0.6667, 0.1667, 0.3464], ["H", 0.8333, 0.5, 0.3464], ["H", 0.0, 0.8333, 0.3464], ["H", 1.0, 0.3333, 0.3464], ["Ga", 0.9989, 0.4978, 0.9991], ["Ga", 0.163, 0.8301, 0.0004], ["Ga", 0.9974, 0.9981, 0.9995], ["Ga", 0.1654, 0.3316, 0.999], ["Ga", 0.3257, 0.6603, 0.9994], ["Ga", 0.3297, 0.164, 0.0008], ["Ga", 0.4952, 0.4992, 0.9997], ["Ga", 0.6669, 0.8345, 0.006], ["Ga", 0.4944, 0.9995, 0.9978], ["Ga", 0.6623, 0.3326, 0.0003], ["Ga", 0.8333, 0.6649, 0.0032], ["Ga", 0.8295, 0.1685, 0.001], ["N", 0.1633, 0.6641, 0.0145], ["N", 0.3299, 0.9962, 0.0138], ["N", 0.1645, 0.1653, 0.014], ["N", 0.3307, 0.4984, 0.0137], ["N", 0.4957, 0.8315, 0.0118], ["N", 0.4973, 0.3343, 0.014], ["N", 0.6627, 0.6659, 0.0147], ["N", 0.8298, 0.002, 0.0151], ["N", 0.6592, 0.1641, 0.0135], ["N", 0.8318, 0.4947, 0.0145], ["N", 0.9987, 0.8323, 0.0144], ["N", 0.9998, 0.3328, 0.0139], ["Ga", 0.1657, 0.666, 0.0561], ["Ga", 0.333, 0.9994, 0.056], ["Ga", 0.1666, 0.1669, 0.0559], ["Ga", 0.3326, 0.4994, 0.0559], ["Ga", 0.4978, 0.8333, 0.056], ["Ga", 0.4998, 0.3334, 0.0561], ["Ga", 0.6657, 0.6653, 0.0572], ["Ga", 0.8346, 0.0017, 0.057], ["Ga", 0.6655, 0.1662, 0.0558], ["Ga", 0.8337, 0.4983, 0.0564], ["Ga", 0.0008, 0.834, 0.0564], ["Ga", 0.0008, 0.334, 0.0559], ["N", 0.0, 0.5, 0.07], ["N", 0.1667, 0.8333, 0.07], ["N", 0.0, 0.0, 0.07], ["N", 0.1667, 0.3333, 0.07], ["N", 0.3333, 0.6667, 0.07], ["N", 0.3333, 0.1667, 0.07], ["N", 0.5, 0.5, 0.07], ["N", 0.6667, 0.8333, 0.07], ["N", 0.5, 0.0, 0.07], ["N", 0.6667, 0.3333, 0.07], ["N", 0.8333, 0.6667, 0.07], ["N", 0.8333, 0.1667, 0.07], ["Ga", 0.0, 0.5, 0.1124], ["Ga", 0.1667, 0.8333, 0.1124], ["Ga", 0.0, 0.0, 0.1124], ["Ga", 0.1667, 0.3333, 0.1124], ["Ga", 0.3333, 0.6667, 0.1124], ["Ga", 0.3333, 0.1667, 0.1124], ["Ga", 0.5, 0.5, 0.1124], ["Ga", 0.6667, 0.8333, 0.1124], ["Ga", 0.5, 0.0, 0.1124], ["Ga", 0.6667, 0.3333, 0.1124], ["Ga", 0.8333, 0.6667, 0.1124], ["Ga", 0.8333, 0.1667, 0.1124], ["N", 0.1667, 0.6667, 0.1262], ["N", 0.3333, 1.0, 0.1262], ["N", 0.1667, 0.1667, 0.1262], ["N", 0.3333, 0.5, 0.1262], ["N", 0.5, 0.8333, 0.1262], ["N", 0.5, 0.3333, 0.1262], ["N", 0.6667, 0.6667, 0.1262], ["N", 0.8333, 1.0, 0.1262], ["N", 0.6667, 0.1667, 0.1262], ["N", 0.8333, 0.5, 0.1262], ["N", 0.0, 0.8333, 0.1262], ["N", 1.0, 0.3333, 0.1262], ["Ga", 0.1667, 0.6667, 0.1686], ["Ga", 0.3333, 1.0, 0.1686], ["Ga", 0.1667, 0.1667, 0.1686], ["Ga", 0.3333, 0.5, 0.1686], ["Ga", 0.5, 0.8333, 0.1686], ["Ga", 0.5, 0.3333, 0.1686], ["Ga", 0.6667, 0.6667, 0.1686], ["Ga", 0.8333, 1.0, 0.1686], ["Ga", 0.6667, 0.1667, 0.1686], ["Ga", 0.8333, 0.5, 0.1686], ["Ga", 0.0, 0.8333, 0.1686], ["Ga", 1.0, 0.3333, 0.1686], ["N", 0.0, 0.5, 0.1824], ["N", 0.1667, 0.8333, 0.1824], ["N", 0.0, 0.0, 0.1824], ["N", 0.1667, 0.3333, 0.1824], ["N", 0.3333, 0.6667, 0.1824], ["N", 0.3333, 0.1667, 0.1824], ["N", 0.5, 0.5, 0.1824], ["N", 0.6667, 0.8333, 0.1824], ["N", 0.5, 0.0, 0.1824], ["N", 0.6667, 0.3333, 0.1824], ["N", 0.8333, 0.6667, 0.1824], ["N", 0.8333, 0.1667, 0.1824], ["Ga", 0.0, 0.5, 0.2248], ["Ga", 0.1667, 0.8333, 0.2248], ["Ga", 0.0, 0.0, 0.2248], ["Ga", 0.1667, 0.3333, 0.2248], ["Ga", 0.3333, 0.6667, 0.2248], ["Ga", 0.3333, 0.1667, 0.2248], ["Ga", 0.5, 0.5, 0.2248], ["Ga", 0.6667, 0.8333, 0.2248], ["Ga", 0.5, 0.0, 0.2248], ["Ga", 0.6667, 0.3333, 0.2248], ["Ga", 0.8333, 0.6667, 0.2248], ["Ga", 0.8333, 0.1667, 0.2248], ["N", 0.1667, 0.6667, 0.2386], ["N", 0.3333, 1.0, 0.2386], ["N", 0.1667, 0.1667, 0.2386], ["N", 0.3333, 0.5, 0.2386], ["N", 0.5, 0.8333, 0.2386], ["N", 0.5, 0.3333, 0.2386], ["N", 0.6667, 0.6667, 0.2386], ["N", 0.8333, 1.0, 0.2386], ["N", 0.6667, 0.1667, 0.2386], ["N", 0.8333, 0.5, 0.2386], ["N", 0.0, 0.8333, 0.2386], ["N", 1.0, 0.3333, 0.2386], ["H", 0.3333, 1.0, 0.2607], ["H", 0.1667, 0.1667, 0.2607], ["H", 0.3333, 0.5, 0.2607], ["H", 0.5, 0.8333, 0.2607], ["H", 0.6667, 0.6667, 0.2607], ["H", 0.6667, 0.1667, 0.2607], ["H", 0.8333, 0.5, 0.2607], ["H", 0.0, 0.8333, 0.2607], ["H", 1.0, 0.3333, 0.2607], ["O", 0.4592, 0.4982, 0.8055], ["Ta", 0.4686, 0.1732, 0.932], ["O", 0.9713, 0.1008, 0.862], ["O", 0.3642, 0.6684, 0.6459], ["Ta", 0.6584, 0.5103, 0.939], ["O", 0.4699, 0.7285, 0.8217], ["O", 0.1602, 0.3241, 0.9593], ["In", 0.3818, 0.7982, 0.7422], ["O", 0.5013, 0.4906, 0.6466], ["O", 0.1862, 0.8368, 0.6494], ["O", 0.976, 0.6185, 0.8068], ["O", 0.1908, 0.0431, 0.7023], ["In", 0.0755, 0.437, 0.8757], ["O", 0.8771, 0.3415, 0.851], ["Ta", 0.0217, 0.9916, 0.8933], ["O", 0.5685, 0.88, 0.7749], ["O", 0.1139, 0.8982, 0.8093], ["In", 0.4934, 0.9282, 0.8149], ["O", 0.9613, 0.984, 0.9622], ["O", 0.8529, 0.2039, 0.6477], ["O", 0.2893, 0.6353, 0.9603], ["O", 0.8259, 0.1823, 0.9617], ["In", 0.3612, 0.081, 0.8569], ["Ta", 0.6859, 0.7999, 0.8932], ["O", 0.2695, 0.481, 0.8938], ["O", 0.869, 0.0962, 0.7552], ["O", 0.7643, 0.542, 0.86], ["In", 0.8971, 0.7273, 0.7856], ["O", 0.9796, 0.9661, 0.6485], ["O", 0.8249, 0.6611, 0.6457], ["O", 0.1949, 0.7503, 0.7085], ["In", 0.3055, 0.3748, 0.9262], ["O", 0.3301, 0.9638, 0.7412], ["O", 0.1548, 0.8007, 0.9608], ["O", 0.577, 0.2272, 0.8583], ["O", 0.6476, 0.6637, 0.6937], ["Ta", 0.6451, 0.528, 0.7292], ["O", 0.3594, 0.0593, 0.9031], ["O", 0.5403, 0.354, 0.7491], ["O", 0.5425, 0.6637, 0.8731], ["O", 0.5142, 0.9984, 0.6473], ["In", 0.7978, 0.1303, 0.8679], ["O", 0.8537, 0.9858, 0.9087], ["O", 0.4321, 0.0774, 0.7998], ["O", 0.5698, 0.6241, 0.7477], ["O", 0.0252, 0.2099, 0.6962], ["O", 0.0183, 0.506, 0.6456], ["In", 0.4248, 0.5906, 0.6822], ["In", 0.3856, 0.1765, 0.7269], ["O", 0.1394, 0.3037, 0.6452], ["In", 0.3445, 0.8219, 0.6692], ["O", 0.0167, 0.8325, 0.9111], ["O", 0.4988, 0.1833, 0.6904], ["In", 0.4605, 0.3125, 0.7933], ["Ta", 0.5068, 0.341, 0.6687], ["O", 0.3342, 0.7985, 0.9139], ["O", 0.9316, 0.2716, 0.904], ["O", 0.013, 0.0993, 0.8033], ["Ta", 0.8588, 0.0804, 0.7164], ["Ta", 0.7277, 0.3772, 0.8417], ["O", 0.7441, 0.7797, 0.7925], ["In", 0.6712, 0.1685, 0.6703], ["In", 0.1428, 0.1376, 0.6683], ["O", 0.5959, 0.8214, 0.9317], ["Ta", 0.5113, 0.6688, 0.7843], ["O", 0.6195, 0.9437, 0.8837], ["In", 0.7956, 0.9898, 0.7937], ["In", 0.3638, 0.5509, 0.8479], ["O", 0.0634, 0.8535, 0.7541], ["Ta", 0.109, 0.8521, 0.7152], ["Ta", 0.8013, 0.7933, 0.671], ["O", 0.7907, 0.4842, 0.9136], ["O", 0.9429, 0.7393, 0.6942], ["O", 0.8086, 0.6032, 0.7482], ["O", 0.6967, 0.0719, 0.7058], ["O", 0.3213, 0.2129, 0.8285], ["O", 0.707, 0.0499, 0.8264], ["O", 0.1426, 0.1587, 0.913], ["O", 0.0494, 0.5937, 0.9037], ["O", 0.6482, 0.3315, 0.9591], ["Ta", 0.1261, 0.1671, 0.8345], ["O", 0.3385, 0.1999, 0.6467], ["O", 0.6259, 0.1471, 0.9166], ["Ta", 0.0416, 0.374, 0.672], ["O", 0.4821, 0.0007, 0.9574], ["O", 0.0404, 0.7282, 0.8594], ["O", 0.1765, 0.3534, 0.8417], ["O", 0.002, 0.5047, 0.9587], ["O", 0.204, 0.4921, 0.6901], ["O", 0.4159, 0.3817, 0.6992], ["Ta", 0.9086, 0.664, 0.8885], ["Ta", 0.5204, 0.9302, 0.9206], ["O", 0.4505, 0.7776, 0.7016], ["O", 0.891, 0.3713, 0.6931], ["O", 0.2676, 0.802, 0.7893], ["O", 0.6929, 0.8284, 0.6461], ["O", 0.493, 0.4955, 0.9592], ["O", 0.1478, 0.0313, 0.8614], ["O", 0.4863, 0.3455, 0.9168], ["O", 0.1854, 0.5951, 0.8433], ["O", 0.7877, 0.6201, 0.9658], ["O", 0.3283, 0.8892, 0.8445], ["In", 0.975, 0.151, 0.9406], ["O", 0.8474, 0.8131, 0.8725], ["Ta", 0.1693, 0.6727, 0.9382], ["Ta", 0.2556, 0.9763, 0.781], ["Ta", 0.1487, 0.7278, 0.8259], ["O", 0.6615, 0.3355, 0.6452], ["O", 0.6675, 0.3822, 0.8052], ["O", 0.2828, 0.1552, 0.7669], ["O", 0.3474, 0.6238, 0.7653], ["In", 0.8291, 0.335, 0.9339], ["O", 0.6842, 0.4574, 0.6929], ["In", 0.8806, 0.5393, 0.6729], ["O", 0.7142, 0.6631, 0.9141], ["O", 0.3455, 0.1557, 0.9616], ["O", 0.862, 0.922, 0.7041]]}, "structure_after_r2scan": {"lattice_angstrom": [[9.567, 5.524, 0.0], [-9.567, 5.524, 0.0], [0.0, 0.0, 46.215]], "sites_fractional": [["Ga", 0.0078, 0.5033, 0.6054], ["Ga", 0.172, 0.8345, 0.6099], ["Ga", 0.9964, 0.9927, 0.6077], ["Ga", 0.1671, 0.3299, 0.6053], ["Ga", 0.3382, 0.6652, 0.6068], ["Ga", 0.3363, 0.1676, 0.6062], ["Ga", 0.5018, 0.5012, 0.6065], ["Ga", 0.6679, 0.8346, 0.6065], ["Ga", 0.5041, 0.0007, 0.6073], ["Ga", 0.6701, 0.3334, 0.6048], ["Ga", 0.8345, 0.6659, 0.6055], ["Ga", 0.8398, 0.1717, 0.6085], ["N", 0.1735, 0.6704, 0.5931], ["N", 0.3371, 0.0018, 0.5937], ["N", 0.1651, 0.1605, 0.5935], ["N", 0.3344, 0.4968, 0.5928], ["N", 0.5034, 0.8343, 0.5928], ["N", 0.5027, 0.3347, 0.5926], ["N", 0.6679, 0.6672, 0.5927], ["N", 0.8357, 0.0026, 0.5938], ["N", 0.6712, 0.167, 0.5931], ["N", 0.8379, 0.5009, 0.5929], ["N", 0.0039, 0.8316, 0.5936], ["N", 0.0034, 0.335, 0.5922], ["Ga", 0.1681, 0.6682, 0.5512], ["Ga", 0.3336, 0.9997, 0.5515], ["Ga", 0.1661, 0.1652, 0.5511], ["Ga", 0.3334, 0.4999, 0.5508], ["Ga", 0.5005, 0.8337, 0.5509], ["Ga", 0.5, 0.3335, 0.5506], ["Ga", 0.6666, 0.6669, 0.5507], ["Ga", 0.8338, 0.0009, 0.5514], ["Ga", 0.6673, 0.1659, 0.5511], ["Ga", 0.8342, 0.5004, 0.5506], ["Ga", 0.0016, 0.8336, 0.5514], ["Ga", 0.9998, 0.3332, 0.5506], ["N", 0.0, 0.5, 0.5371], ["N", 0.1667, 0.8333, 0.5371], ["N", 0.0, 0.0, 0.5371], ["N", 0.1667, 0.3333, 0.5371], ["N", 0.3333, 0.6667, 0.5371], ["N", 0.3333, 0.1667, 0.5371], ["N", 0.5, 0.5, 0.5371], ["N", 0.6667, 0.8333, 0.5371], ["N", 0.5, 0.0, 0.5371], ["N", 0.6667, 0.3333, 0.5371], ["N", 0.8333, 0.6667, 0.5371], ["N", 0.8333, 0.1667, 0.5371], ["Ga", 0.0, 0.5, 0.4947], ["Ga", 0.1667, 0.8333, 0.4947], ["Ga", 0.0, 0.0, 0.4947], ["Ga", 0.1667, 0.3333, 0.4947], ["Ga", 0.3333, 0.6667, 0.4947], ["Ga", 0.3333, 0.1667, 0.4947], ["Ga", 0.5, 0.5, 0.4947], ["Ga", 0.6667, 0.8333, 0.4947], ["Ga", 0.5, 0.0, 0.4947], ["Ga", 0.6667, 0.3333, 0.4947], ["Ga", 0.8333, 0.6667, 0.4947], ["Ga", 0.8333, 0.1667, 0.4947], ["N", 0.1667, 0.6667, 0.4809], ["N", 0.3333, 1.0, 0.4809], ["N", 0.1667, 0.1667, 0.4809], ["N", 0.3333, 0.5, 0.4809], ["N", 0.5, 0.8333, 0.4809], ["N", 0.5, 0.3333, 0.4809], ["N", 0.6667, 0.6667, 0.4809], ["N", 0.8333, 1.0, 0.4809], ["N", 0.6667, 0.1667, 0.4809], ["N", 0.8333, 0.5, 0.4809], ["N", 0.0, 0.8333, 0.4809], ["N", 1.0, 0.3333, 0.4809], ["Ga", 0.1667, 0.6667, 0.4385], ["Ga", 0.3333, 1.0, 0.4385], ["Ga", 0.1667, 0.1667, 0.4385], ["Ga", 0.3333, 0.5, 0.4385], ["Ga", 0.5, 0.8333, 0.4385], ["Ga", 0.5, 0.3333, 0.4385], ["Ga", 0.6667, 0.6667, 0.4385], ["Ga", 0.8333, 1.0, 0.4385], ["Ga", 0.6667, 0.1667, 0.4385], ["Ga", 0.8333, 0.5, 0.4385], ["Ga", 0.0, 0.8333, 0.4385], ["Ga", 1.0, 0.3333, 0.4385], ["N", 0.0, 0.5, 0.4247], ["N", 0.1667, 0.8333, 0.4247], ["N", 0.0, 0.0, 0.4247], ["N", 0.1667, 0.3333, 0.4247], ["N", 0.3333, 0.6667, 0.4247], ["N", 0.3333, 0.1667, 0.4247], ["N", 0.5, 0.5, 0.4247], ["N", 0.6667, 0.8333, 0.4247], ["N", 0.5, 0.0, 0.4247], ["N", 0.6667, 0.3333, 0.4247], ["N", 0.8333, 0.6667, 0.4247], ["N", 0.8333, 0.1667, 0.4247], ["Ga", 0.0, 0.5, 0.3823], ["Ga", 0.1667, 0.8333, 0.3823], ["Ga", 0.0, 0.0, 0.3823], ["Ga", 0.1667, 0.3333, 0.3823], ["Ga", 0.3333, 0.6667, 0.3823], ["Ga", 0.3333, 0.1667, 0.3823], ["Ga", 0.5, 0.5, 0.3823], ["Ga", 0.6667, 0.8333, 0.3823], ["Ga", 0.5, 0.0, 0.3823], ["Ga", 0.6667, 0.3333, 0.3823], ["Ga", 0.8333, 0.6667, 0.3823], ["Ga", 0.8333, 0.1667, 0.3823], ["N", 0.1667, 0.6667, 0.3685], ["N", 0.3333, 1.0, 0.3685], ["N", 0.1667, 0.1667, 0.3685], ["N", 0.3333, 0.5, 0.3685], ["N", 0.5, 0.8333, 0.3685], ["N", 0.5, 0.3333, 0.3685], ["N", 0.6667, 0.6667, 0.3685], ["N", 0.8333, 1.0, 0.3685], ["N", 0.6667, 0.1667, 0.3685], ["N", 0.8333, 0.5, 0.3685], ["N", 0.0, 0.8333, 0.3685], ["N", 1.0, 0.3333, 0.3685], ["H", 0.3333, 1.0, 0.3464], ["H", 0.1667, 0.1667, 0.3464], ["H", 0.3333, 0.5, 0.3464], ["H", 0.5, 0.8333, 0.3464], ["H", 0.6667, 0.6667, 0.3464], ["H", 0.6667, 0.1667, 0.3464], ["H", 0.8333, 0.5, 0.3464], ["H", 0.0, 0.8333, 0.3464], ["H", 1.0, 0.3333, 0.3464], ["Ga", 0.9992, 0.4996, 0.999], ["Ga", 0.1637, 0.8316, 0.0005], ["Ga", 0.9971, 0.9995, 0.9989], ["Ga", 0.1647, 0.3329, 0.9992], ["Ga", 0.3258, 0.6612, 0.9995], ["Ga", 0.3293, 0.1656, 0.0008], ["Ga", 0.494, 0.4987, 0.0007], ["Ga", 0.6667, 0.8357, 0.0052], ["Ga", 0.4949, 0.002, 0.9976], ["Ga", 0.6622, 0.3341, 0.0005], ["Ga", 0.8329, 0.6665, 0.0032], ["Ga", 0.8298, 0.1708, 0.0006], ["N", 0.1635, 0.6653, 0.0145], ["N", 0.3304, 0.9981, 0.0138], ["N", 0.164, 0.1663, 0.014], ["N", 0.33, 0.4995, 0.0141], ["N", 0.4957, 0.8333, 0.0116], ["N", 0.4971, 0.3342, 0.0145], ["N", 0.6621, 0.667, 0.0148], ["N", 0.8297, 0.0034, 0.0146], ["N", 0.6596, 0.1657, 0.0135], ["N", 0.8319, 0.4965, 0.0144], ["N", 0.999, 0.8342, 0.0142], ["N", 0.9998, 0.3348, 0.014], ["Ga", 0.1656, 0.666, 0.0561], ["Ga", 0.333, 0.9998, 0.0559], ["Ga", 0.1664, 0.167, 0.0558], ["Ga", 0.3322, 0.4994, 0.056], ["Ga", 0.4979, 0.8336, 0.0558], ["Ga", 0.4997, 0.3332, 0.0563], ["Ga", 0.6656, 0.6657, 0.0571], ["Ga", 0.8345, 0.0019, 0.0567], ["Ga", 0.6655, 0.1664, 0.0558], ["Ga", 0.8337, 0.4985, 0.0563], ["Ga", 0.0009, 0.8345, 0.0562], ["Ga", 0.0008, 0.3343, 0.0558], ["N", 0.0, 0.5, 0.07], ["N", 0.1667, 0.8333, 0.07], ["N", 0.0, 0.0, 0.07], ["N", 0.1667, 0.3333, 0.07], ["N", 0.3333, 0.6667, 0.07], ["N", 0.3333, 0.1667, 0.07], ["N", 0.5, 0.5, 0.07], ["N", 0.6667, 0.8333, 0.07], ["N", 0.5, 0.0, 0.07], ["N", 0.6667, 0.3333, 0.07], ["N", 0.8333, 0.6667, 0.07], ["N", 0.8333, 0.1667, 0.07], ["Ga", 0.0, 0.5, 0.1124], ["Ga", 0.1667, 0.8333, 0.1124], ["Ga", 0.0, 0.0, 0.1124], ["Ga", 0.1667, 0.3333, 0.1124], ["Ga", 0.3333, 0.6667, 0.1124], ["Ga", 0.3333, 0.1667, 0.1124], ["Ga", 0.5, 0.5, 0.1124], ["Ga", 0.6667, 0.8333, 0.1124], ["Ga", 0.5, 0.0, 0.1124], ["Ga", 0.6667, 0.3333, 0.1124], ["Ga", 0.8333, 0.6667, 0.1124], ["Ga", 0.8333, 0.1667, 0.1124], ["N", 0.1667, 0.6667, 0.1262], ["N", 0.3333, 1.0, 0.1262], ["N", 0.1667, 0.1667, 0.1262], ["N", 0.3333, 0.5, 0.1262], ["N", 0.5, 0.8333, 0.1262], ["N", 0.5, 0.3333, 0.1262], ["N", 0.6667, 0.6667, 0.1262], ["N", 0.8333, 1.0, 0.1262], ["N", 0.6667, 0.1667, 0.1262], ["N", 0.8333, 0.5, 0.1262], ["N", 0.0, 0.8333, 0.1262], ["N", 1.0, 0.3333, 0.1262], ["Ga", 0.1667, 0.6667, 0.1686], ["Ga", 0.3333, 1.0, 0.1686], ["Ga", 0.1667, 0.1667, 0.1686], ["Ga", 0.3333, 0.5, 0.1686], ["Ga", 0.5, 0.8333, 0.1686], ["Ga", 0.5, 0.3333, 0.1686], ["Ga", 0.6667, 0.6667, 0.1686], ["Ga", 0.8333, 1.0, 0.1686], ["Ga", 0.6667, 0.1667, 0.1686], ["Ga", 0.8333, 0.5, 0.1686], ["Ga", 0.0, 0.8333, 0.1686], ["Ga", 1.0, 0.3333, 0.1686], ["N", 0.0, 0.5, 0.1824], ["N", 0.1667, 0.8333, 0.1824], ["N", 0.0, 0.0, 0.1824], ["N", 0.1667, 0.3333, 0.1824], ["N", 0.3333, 0.6667, 0.1824], ["N", 0.3333, 0.1667, 0.1824], ["N", 0.5, 0.5, 0.1824], ["N", 0.6667, 0.8333, 0.1824], ["N", 0.5, 0.0, 0.1824], ["N", 0.6667, 0.3333, 0.1824], ["N", 0.8333, 0.6667, 0.1824], ["N", 0.8333, 0.1667, 0.1824], ["Ga", 0.0, 0.5, 0.2248], ["Ga", 0.1667, 0.8333, 0.2248], ["Ga", 0.0, 0.0, 0.2248], ["Ga", 0.1667, 0.3333, 0.2248], ["Ga", 0.3333, 0.6667, 0.2248], ["Ga", 0.3333, 0.1667, 0.2248], ["Ga", 0.5, 0.5, 0.2248], ["Ga", 0.6667, 0.8333, 0.2248], ["Ga", 0.5, 0.0, 0.2248], ["Ga", 0.6667, 0.3333, 0.2248], ["Ga", 0.8333, 0.6667, 0.2248], ["Ga", 0.8333, 0.1667, 0.2248], ["N", 0.1667, 0.6667, 0.2386], ["N", 0.3333, 1.0, 0.2386], ["N", 0.1667, 0.1667, 0.2386], ["N", 0.3333, 0.5, 0.2386], ["N", 0.5, 0.8333, 0.2386], ["N", 0.5, 0.3333, 0.2386], ["N", 0.6667, 0.6667, 0.2386], ["N", 0.8333, 1.0, 0.2386], ["N", 0.6667, 0.1667, 0.2386], ["N", 0.8333, 0.5, 0.2386], ["N", 0.0, 0.8333, 0.2386], ["N", 1.0, 0.3333, 0.2386], ["H", 0.3333, 1.0, 0.2607], ["H", 0.1667, 0.1667, 0.2607], ["H", 0.3333, 0.5, 0.2607], ["H", 0.5, 0.8333, 0.2607], ["H", 0.6667, 0.6667, 0.2607], ["H", 0.6667, 0.1667, 0.2607], ["H", 0.8333, 0.5, 0.2607], ["H", 0.0, 0.8333, 0.2607], ["H", 1.0, 0.3333, 0.2607], ["O", 0.4637, 0.5057, 0.8053], ["Ta", 0.4744, 0.1857, 0.9332], ["O", 0.976, 0.0973, 0.8615], ["O", 0.366, 0.6702, 0.6455], ["Ta", 0.6591, 0.5206, 0.9394], ["O", 0.4735, 0.7362, 0.82], ["O", 0.1599, 0.3288, 0.9596], ["In", 0.3933, 0.8092, 0.7408], ["O", 0.5031, 0.4913, 0.6466], ["O", 0.1887, 0.8394, 0.6489], ["O", 0.9854, 0.6232, 0.8072], ["O", 0.1949, 0.0479, 0.7023], ["In", 0.086, 0.4421, 0.8755], ["O", 0.8906, 0.347, 0.8494], ["Ta", 0.0282, 0.996, 0.8941], ["O", 0.5804, 0.8883, 0.774], ["O", 0.1208, 0.9046, 0.8089], ["In", 0.506, 0.9396, 0.8141], ["O", 0.9621, 0.9901, 0.9616], ["O", 0.8552, 0.2055, 0.6477], ["O", 0.2921, 0.637, 0.9603], ["O", 0.8306, 0.1937, 0.9616], ["In", 0.3734, 0.0894, 0.8574], ["Ta", 0.6857, 0.8118, 0.8946], ["O", 0.2789, 0.4886, 0.8941], ["O", 0.8827, 0.1036, 0.7549], ["O", 0.785, 0.5491, 0.8593], ["In", 0.9049, 0.7305, 0.7854], ["O", 0.9818, 0.968, 0.6483], ["O", 0.8293, 0.6635, 0.6457], ["O", 0.2032, 0.7564, 0.7079], ["In", 0.3097, 0.383, 0.9275], ["O", 0.3364, 0.9706, 0.7404], ["O", 0.163, 0.8064, 0.961], ["O", 0.5907, 0.2379, 0.8568], ["O", 0.6538, 0.6644, 0.6936], ["Ta", 0.6543, 0.5295, 0.7291], ["O", 0.3805, 0.0605, 0.9034], ["O", 0.5503, 0.3567, 0.7493], ["O", 0.5519, 0.6855, 0.8711], ["O", 0.5173, 0.9998, 0.6468], ["In", 0.8082, 0.1381, 0.8673], ["O", 0.8582, 0.9966, 0.9079], ["O", 0.442, 0.0855, 0.7985], ["O", 0.5778, 0.6246, 0.7475], ["O", 0.0311, 0.213, 0.6956], ["O", 0.0228, 0.5081, 0.6455], ["In", 0.4348, 0.5977, 0.6815], ["In", 0.3912, 0.1837, 0.7265], ["O", 0.1425, 0.3056, 0.6449], ["In", 0.3482, 0.8252, 0.6685], ["O", 0.0319, 0.8388, 0.9114], ["O", 0.5017, 0.1831, 0.6899], ["In", 0.4685, 0.3194, 0.7934], ["Ta", 0.5121, 0.3423, 0.6683], ["O", 0.3343, 0.8034, 0.9139], ["O", 0.937, 0.2804, 0.9037], ["O", 0.0237, 0.1064, 0.8032], ["Ta", 0.8652, 0.086, 0.7163], ["Ta", 0.7433, 0.386, 0.84], ["O", 0.7529, 0.7859, 0.7919], ["In", 0.6736, 0.1674, 0.6703], ["In", 0.1469, 0.1398, 0.6679], ["O", 0.5977, 0.8469, 0.932], ["Ta", 0.5207, 0.6772, 0.7832], ["O", 0.6227, 0.9593, 0.8832], ["In", 0.807, 0.9973, 0.7931], ["In", 0.3741, 0.5595, 0.8467], ["O", 0.0712, 0.8575, 0.7538], ["Ta", 0.1161, 0.8572, 0.7148], ["Ta", 0.8064, 0.7972, 0.6708], ["O", 0.7955, 0.5051, 0.9141], ["O", 0.9492, 0.7436, 0.6941], ["O", 0.8186, 0.6053, 0.7481], ["O", 0.7018, 0.0767, 0.7065], ["O", 0.3298, 0.2171, 0.8287], ["O", 0.719, 0.0585, 0.8258], ["O", 0.1464, 0.1643, 0.9136], ["O", 0.0545, 0.5947, 0.9032], ["O", 0.6486, 0.3379, 0.9595], ["Ta", 0.1344, 0.1716, 0.8348], ["O", 0.3423, 0.2011, 0.6464], ["O", 0.6368, 0.1671, 0.9174], ["Ta", 0.0502, 0.3791, 0.6722], ["O", 0.4855, 0.0144, 0.9574], ["O", 0.0591, 0.7441, 0.8587], ["O", 0.1845, 0.3572, 0.8425], ["O", 0.0039, 0.5114, 0.9586], ["O", 0.2143, 0.4957, 0.6899], ["O", 0.4232, 0.3806, 0.6997], ["Ta", 0.929, 0.6736, 0.8874], ["Ta", 0.5199, 0.9498, 0.9189], ["O", 0.4603, 0.7849, 0.7004], ["O", 0.9014, 0.3771, 0.6936], ["O", 0.2751, 0.8094, 0.7886], ["O", 0.6942, 0.8274, 0.6461], ["O", 0.4882, 0.4898, 0.9608], ["O", 0.1591, 0.0395, 0.863], ["O", 0.4888, 0.3519, 0.9163], ["O", 0.1947, 0.6007, 0.8431], ["O", 0.7918, 0.6318, 0.9656], ["O", 0.3387, 0.8985, 0.8434], ["In", 0.9759, 0.1587, 0.9402], ["O", 0.848, 0.8066, 0.877], ["Ta", 0.1761, 0.6787, 0.9381], ["Ta", 0.2622, 0.9836, 0.7806], ["Ta", 0.1622, 0.7345, 0.825], ["O", 0.665, 0.3367, 0.645], ["O", 0.6787, 0.3962, 0.8043], ["O", 0.2891, 0.1618, 0.7667], ["O", 0.3586, 0.6348, 0.7637], ["In", 0.8339, 0.3475, 0.9333], ["O", 0.6902, 0.4572, 0.6928], ["In", 0.8871, 0.5432, 0.6731], ["O", 0.6704, 0.6661, 0.9186], ["O", 0.345, 0.1651, 0.9615], ["O", 0.8649, 0.9256, 0.7039]]}, "definitions": "The barrier for holes is the channel's valence edge less the insulator's, and that for electrons is the insulator's conduction edge less the channel's. By our own rule, the glass's valence edge passes over one filled level for every 20 anions, which in oxides usually puts it 0.2 to 0.7 eV under the highest, and with nitrogen can put it further. Its conduction edge passes over up to as many empty levels that are spread over fewer than ten atoms.", "run_times": ["r²SCAN and HSE06 on the channel's crystal (4 atoms): 11 s on 16 vCPUs (Intel Xeon).", "melt, quench and vibrations of the glass with PET-MAD, 6 runs (108 atoms): 1,815 to 2,124 s each on 4 vCPUs (AMD EPYC).", "r²SCAN relaxation of the glass in the DFT code, 6 runs (108 atoms): 241 to 476 s each on 16 vCPUs (AMD EPYC).", "levels of the glass in the DFT code, once with HSE06 and twice with dielectric-dependent PBE0, 6 runs (108 atoms): 308 to 527 s each on 16 vCPUs (AMD EPYC, Intel Xeon).", "melt and quench of the insulator on the channel with PET-MAD, 10 runs (285 atoms): 1,039 to 3,995 s each on 16 vCPUs (AMD EPYC).", "r²SCAN relaxation of the stack in the DFT code, 10 runs (375 atoms): 354 to 911 s each on 16 vCPUs (AMD EPYC, Intel Xeon)."]}